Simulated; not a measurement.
{"formula": "Mg4Rh3Pt", "space_group": "I4/mmm", "property": "relaxed structure and formation energy", "method": {"name": "r²SCAN", "program": "our DFT code", "known_error": "On alloys and other crystals with few anions or none in our tests, it missed measured formation enthalpies by 0.05 eV per atom and volumes by 1.5% on average. Its competing phases and elements may have used any of our builds. Put on one zero, their energies agreed within 0.13 meV per atom in nine of ten, but about one magnetic run in fifty ended in another state."}, "notes": ["A learned potential took the relaxation's first steps, and DFT finished it. No distortion of lower symmetry was looked for, except any that an order of spins or orbitals brings, so the crystal may be unstable against one.", "The values with spin–orbit coupling rest on a further run, with no atom moved. All the others leave it out. In our tests on six compounds, our DFT code and VASP differed by 0.01 eV per atom on average in the coupling's effect on the formation energy.", "The hull is built from a list of measured and predicted phases of these elements, in the same method. Most of those were relaxed by a learned potential and then loosely by DFT, which in a few left the potential's cell as it was.", "In our tests the cohesive energies of 22 transition metals missed by 0.4 eV per atom on average, and a compound carries its elements' errors in proportion.", "The states at the Fermi level are averaged over about 0.1 eV.", "A label such as Rh1 counts that element's sites, in the structure's order.", "The formation energy is relative to hcp Mg, fcc Rh and fcc Pt.", "Our list of phases has no other structure of this formula, so none was compared."], "values": {"formation_energy_eV_per_atom": -0.602, "energy_above_hull_meV_per_atom": 1, "cohesive_energy_eV_per_atom": 4.21, "band_gap_eV": 0.0, "states_at_fermi_level_per_eV_per_atom": 0.41, "unenhanced_sommerfeld_coefficient_mJ_per_K2_per_mol_of_atoms": 0.96, "density_g_per_cm3": 8.39, "volume_Å3_per_atom": 14.86, "magnetic_order": "none", "formation_energy_with_spin_orbit_eV_per_atom": -0.589, "band_gap_with_spin_orbit_eV": 0.0, "states_at_fermi_level_with_spin_orbit_per_eV_per_atom": 0.4, "dimensions_of_bonding": 3, "is_polar": false, "nearest_neighbours_Å": {"Mg–Rh": 2.67, "Mg–Pt": 2.69}, "neighbours": {"Mg": "6 Rh (4 at 2.67 and 2 at 2.69 Å), 2 Pt at 2.69 Å and 6 Mg (1 at 3.07, 4 at 3.10 and 1 at 3.14 Å)", "Rh1": "8 Mg at 2.69 Å, 4 Pt at 3.10 Å and 2 Rh at 3.10 Å", "Rh2": "8 Mg at 2.67 Å, 5 Rh at 3.10 Å and 1 Pt at 3.10 Å", "Pt": "8 Mg at 2.69 Å and 6 Rh at 3.10 Å"}, "lowest_mixture_of_other_formulas": [{"formula": "Mg6Rh5Pt", "space_group": "Immm", "share_of_atoms": 0.5, "formation_energy_eV_per_atom": -0.557, "structure_is_from": "Alexandria"}, {"formula": "Mg3Rh2Pt", "space_group": "P-3m1", "share_of_atoms": 0.5, "formation_energy_eV_per_atom": -0.649, "structure_is_by_analogy": true}], "energy_above_that_mixture_meV_per_atom": 1}, "structure": {"cell": {"a": 4.378, "c": 12.408}, "sites": [["Mg", "8g", 0, 0.5, 0.1264], ["Rh", "2a", 0, 0, 0], ["Rh", "4e", 0, 0, 0.2501], ["Pt", "2b", 0, 0, 0.5]], "relaxed_in": "r²SCAN", "before_relaxation": {"source": "a calculated one from the Alexandria database", "space_group": "I4/mmm", "cell": {"a": 4.418, "c": 12.529}, "sites": [["Mg", "8g", 0, 0.5, 0.1263], ["Rh", "2a", 0, 0, 0], ["Rh", "4e", 0, 0, 0.2503], ["Pt", "2b", 0, 0, 0.5]]}}, "notes_on_the_results": {"notes": ["The relaxed crystal is itself among the listed phases, one from Alexandria.", "No lower state came from starting with parallel spins."]}, "run_times": {"relaxation_and_ground_state": ["The learned potential PET-MAD, first guess at the structure, which DFT may not use (8 atoms): 20 s on 4 vCPUs (AMD EPYC).", "Our DFT code, r²SCAN single point, 5 runs (8 atoms): from 5 s (256 k-points, light settings) to 14 s (800 k-points) on 4 vCPUs (AMD EPYC), summing to 45 s.", "Our DFT code, r²SCAN relaxation (8 atoms, 288 k-points, 4 steps): 14 s on 4 vCPUs (AMD EPYC).", "Our DFT code, r²SCAN relaxation (8 atoms, 800 k-points, 5 steps): 11 s on 16 vCPUs (AMD EPYC).", "Our DFT code, r²SCAN single point with band energies (8 atoms, 400 k-points, bands at 172 k-points): 21 s on 4 vCPUs (AMD EPYC).", "Our DFT code, r²SCAN single point with density of states (8 atoms, 147 k-points, 1,176-point k-mesh for the density of states): 14 s on 4 vCPUs (AMD EPYC).", "Our DFT code, r²SCAN+SOC single point with density of states (8 atoms, 147 k-points, 1,176-point k-mesh for the density of states): 14 s on 16 vCPUs (AMD EPYC).", "Together these used 14 vCPU-minutes."]}}